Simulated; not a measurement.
{"formula": "Cs2Cu2TiS4", "space_group": "P4_2/mcm", "property": "relaxed structure and formation energy", "method": {"name": "r²SCAN+rVV10", "program": "dft"}, "notes": ["A learned potential took the relaxation's first steps, and DFT finished it. No distortion of lower symmetry was looked for, except any that an order of spins or orbitals brings, so the crystal may be unstable against one.", "The hull is built from a list of measured and predicted phases of these elements, in the same method. Most of those were relaxed by a learned potential and then loosely by DFT, which in a few left the potential's cell as it was.", "In our tests the cohesive energies of 22 transition metals missed by 0.4 eV per atom on average, and a compound carries its elements' errors in proportion.", "The formation energy is relative to bcc Cs, fcc Cu, ω-Ti (lower in r²SCAN+rVV10 than its usual form) and orthorhombic S₈.", "Our list of phases has no other structure of this formula, so none was compared.", "r²SCAN+rVV10 puts Cu's and Ag's filled d levels too high, so such a compound's gap is typically 0.6 to 1.1 eV too narrow, and can close."], "values": {"formation_energy_eV_per_atom": -1.27, "energy_above_hull_meV_per_atom": 0, "cohesive_energy_eV_per_atom": 4.28, "band_gap_eV": 1.74, "gap_is_direct": false, "least_direct_gap_eV": 2.01, "density_g_per_cm3": 4.35, "volume_Å3_per_atom": 24.15, "magnetic_order": "none", "dimensions_of_bonding": 3, "is_polar": false, "nearest_neighbours_Å": {"Ti–S": 2.27, "Cu–S": 2.35, "Cs–S": 3.56}, "neighbours": {"Cs": "8 S (4 at 3.56 and 4 at 3.57 Å) [CsS₈ cube]", "Cu": "4 S at 2.35 Å and 2 Ti at 2.81 Å [CuS₄ tetrahedron, angles 103 to 116°]", "Ti": "4 S at 2.27 Å and 4 Cu at 2.81 Å [TiS₄ tetrahedron]", "S": "1 Ti at 2.27 Å, 2 Cu at 2.35 Å and 4 Cs (2 at 3.56 and 2 at 3.57 Å)"}, "shortest_distances_of_other_pairs_Å": {"Cs–Cs": 3.8, "Cu–Cu": 3.97, "Cs–Cu": 3.98}, "lowest_mixture_of_other_formulas": [{"formula": "Cs2TiS3", "space_group": "Cmcm", "share_of_atoms": 0.444, "formation_energy_eV_per_atom": -1.66, "structure_is_from": "the Materials Project"}, {"formula": "CsCu3TiS4", "space_group": "P2_1/m", "share_of_atoms": 0.333, "formation_energy_eV_per_atom": -0.994, "structure_is_from": "OQMD"}, {"formula": "CsCu2S2", "space_group": "I4/mmm", "share_of_atoms": 0.185, "formation_energy_eV_per_atom": -0.726, "structure_is_by_analogy": true}, {"formula": "Cu", "share_of_atoms": 0.037}], "energy_above_that_mixture_meV_per_atom": -67}, "structure": {"cell": {"a": 5.616, "c": 13.784}, "sites": [["Cs", "4i", 0.2608, 0.2608, 0], ["Cu", "4e", 0, 0.5, 0.25], ["Ti", "2b", 0, 0, 0.25], ["S", "8o", 0.2388, 0.2388, 0.3408]], "relaxed_in": "r²SCAN+rVV10", "before_relaxation": {"source": "a calculated one from the Open Quantum Materials Database", "space_group": "P4_2/mcm", "cell": {"a": 5.701, "c": 13.907}, "sites": [["Cs", "4i", 0.2612, 0.2612, 0], ["Cu", "4e", 0, 0.5, 0.25], ["Ti", "2b", 0, 0, 0.25], ["S", "8o", 0.2365, 0.2365, 0.3405]]}}, "notes_on_the_results": {"notes": ["Through its 4 S, Cu shares edges with 2 Ti, and corners with 4 Cu (Cu–S–Cu 115°). Through its 4 S, Ti shares edges with 4 Cu. That count leaves out Cs.", "The relaxed crystal is itself among the listed phases, one from OQMD.", "No moments survive from a start with parallel spins.", "The band gap is indirect, from M to Γ. The least direct gap lies at Γ."], "on_the_method": {"known_error": "On compounds with a large volume per atom in our tests, it missed measured formation enthalpies by 0.06 eV per atom and volumes by 1.7% on average. Its competing phases and elements may have used any of our builds. Put on one zero, their energies agreed within 0.13 meV per atom in nine of ten, but about one magnetic run in fifty ended in another state."}}, "run_times": {"relaxation_and_ground_state": ["The learned potential PET-MAD, first guess at the structure, which DFT may not use (18 atoms): 18 s on 4 vCPUs (Intel Xeon).", "r²SCAN+rVV10 single point, 2 runs (18 atoms): 19 s (100 k-points) and 44 s (32 k-points, spin-polarised) on 4 vCPUs (Intel Xeon).", "r²SCAN+rVV10 relaxation (18 atoms, 32 k-points, 5 steps): 9 s on 16 vCPUs (Intel Xeon).", "r²SCAN+rVV10 single point with band energies (18 atoms, 32 k-points, bands at 25 k-points): 7 s on 16 vCPUs (Intel Xeon).", "r²SCAN+rVV10 single point with band energies (18 atoms, 32 k-points, bands at 6 k-points): 14 s on 4 vCPUs (Intel Xeon).", "Together these used 11 vCPU-minutes."]}}